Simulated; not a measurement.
{"fragment": "MoCp2Cl2", "formula": "MoC10H10Cl2", "covered_by": "CH3*, 10 in the cell, or 5.7 a nm²", "abbreviations": {"Cp": "cyclopentadienyl, C5H5"}, "face": "Mo(110)", "about": "Part of a network of reactions for the thermal atomic layer deposition of Mo on itself. The slab was cut from the crystal at rev-vdW-DF2's lattice (a = 3.149 Å), and is 6.7 Å thick, with its lowest 50% of atoms held. In rev-vdW-DF2's tests of this slab with Cl, CO and an adatom, a finer k-mesh than the energies' moved an energy of adsorption by up to 0.03 eV (1.5%), a wider cell (where the site was the same) by 0.02 eV (0.8%), and more held layers by 0.02 eV (0.9%), where the percentages are of those energies' mean size. ", "method": "Plane-wave PAW DFT in our DFT code. rev-vdW-DF2 made the structures and vibrations, from starts that learned potentials proposed, and r²SCAN+rVV10, optB88-vdW and RPBE are single points on those structures. optB88-vdW is close kin to rev-vdW-DF2, so their agreement shows little. RPBE has no dispersion, so it binds large fragments too weakly, to the slab and to each other. A star marks what is adsorbed. Energies are electronic, with no zero-point energy unless they say so. PET-MAD ran with D3 dispersion. The slab is Mo100, with its lowest 50 atoms held, in a cell of 1.75 nm² by 27.5 Å, with a dipole correction. Its k-mesh is 2×2 shifted for structures and 3×3 for energies, which are extrapolated from a Gaussian smearing of 0.2 eV. Each energy had a search for lower electronic states. rev-vdW-DF2's also tested for a magnet, and the other methods have spin only where it found one. In a bond or a structure the slab's atoms are marked (s) and the layer's (l), and z is from the slab's highest atom under the layer alone. Atoms count as bonded within 1.22 times the sum of their covalent radii plus 0.1 Å, and hollows of different stacking aren't told apart. Wavenumbers are with the slab held still, so by the reduced mass the stretch of a bond to one of its atoms is too low, by up to about half where that atom is much the lighter. The layer is held still too, so the stretch of a heavy atom's bond to one of its light atoms can be several times too low. The layer's copies are spectators, and whatever the equation names is added to them. Every structure has that same count, which stay whole on the slab but are arranged anew, and its energy is taken against the layer alone, as its own search arranged it, which needn't be the lowest way. What is added can squeeze the spectators into the rest of a small cell, which can cost more than on a wide face at this coverage. Only a metal atom that is added, bare or in a complex, may bond to spectators, and not if one of its ligands is their like. Any other bond to one counts as another species, and so as another step. Whether such a layer would form, or last at a process's temperature, isn't tested here.", "the_layer_alone_in_rev-vdW-DF2": {"copies_by_their_bonds": {"C to 3 Mo; H to 1 Mo": 10}}, "known_errors": ["Against 9 binding energies of H, O and small molecules on Ru, Rh and Ir, derived from measurements, the mean absolute error was 0.33 eV (29% of the mean size) in rev-vdW-DF2, 0.49 (43%) in r²SCAN+rVV10, 0.33 (29%) in optB88-vdW and 0.29 (25%) in RPBE. In rev-vdW-DF2, all of them were too strong. RPBE's error is mostly that of NH₃ and two alkanes, which it binds too weakly or not at all. In rev-vdW-DF2, 7 differences between them of over 0.2 eV (0.61 on average) were 25% off, and 100% had the right sign. So rev-vdW-DF2 missed our pass mark (0.2 eV and 25%, with differences under 50% off and 85% right in sign). Trends between faces are barely tested. No measured case had a halogen, a precursor or a large ligand, or was on Mo or a compound.", "In all 26 whole reactions that were checked against tabulated enthalpies (of metal halides, carbonyls and RuO₄), all four methods put the way from the gaseous precursor to the film too far uphill, by a mean 1.6 to 1.9 eV a molecule (47% to 57% of the mean size). Their spread doesn't show this error, and how it's shared among the steps is unknown.", "That check is of clean faces. Among spectators only two values were checked, water's binding among O on Ru and CO's barrier to burning among O on Rh (with 0.44 of a layer, against the measured 0.5), and the mean absolute error was 0.18 eV (20% of the mean size) in rev-vdW-DF2, 0.33 (37%) in r²SCAN+rVV10, 0.18 (21%) in optB88-vdW and 0.27 (30%) in RPBE. These are too few for a pass.", "A lower arrangement may exist. A fragment that is no step's reactant has seldom had such a start.", "Of 161 random states and tops on covered faces, a search twice as long from another seed found one lower by over 0.1 eV for 29 (18%), by 1.12 eV at most, and only a higher one for 25. It found one for 1 of the 2 that had none.", "In 14 random cases with no spin in the narrower cells, VASP's r²SCAN+rVV10 gave the saddles' heights over their two ends within 0.008 eV of this program's on average (1.0% of their mean size), and 0.04 eV at worst."], "search": "The learned potential PET-MAD relaxed 56 starts, and then 80 changes to the lowest. The starts brought the free molecule down onto the layer or into a hole in it, or took its poses from the clean face, so a lower form may lie behind a barrier. One more had DFT's state on the clean face, held while the spectators settled. Some were set aside, as it broke up (3 starts). Another learned potential relaxed the lowest again. DFT relaxed 6 of the proposed structures.", "reaction": "MoCp2Cl2(g) → MoCp2Cl2*", "its_energy_eV": {"covered": {"rev-vdW-DF2": -1.08, "r²SCAN+rVV10": -1.44, "optB88-vdW": -1.19, "RPBE": 1.39, "range": "2.83 eV, 222% of their mean size (0.36 eV without RPBE)", "signs": "differ, but only by RPBE's"}, "clean": {"rev-vdW-DF2": -3.28, "r²SCAN+rVV10": -3.61, "optB88-vdW": -3.09, "RPBE": -0.93}}, "rise_from_the_clean_face_eV": {"rev-vdW-DF2": 2.19, "r²SCAN+rVV10": 2.17, "optB88-vdW": 1.9, "RPBE": 2.31, "range": "0.41 eV, 19% of their mean size (0.29 eV without RPBE)", "signs": "agree"}, "in_rev-vdW-DF2": {"bonded": "C to 2 Mo (×4); C to 1 Mo; H to 1 Mo; Cl to 1 Mo", "bonded_on_the_clean_face": "Mo to 1 Mo; C to 2 Mo (×2); C to 1 Mo (×3); H to 1 Mo; Cl to 2 Mo; Cl to 1 Mo", "bonds_to_the_slab_Å": {"C2–Mo(s)": [2.35, 2.5], "C4–Mo(s)": [2.31, 2.51], "C6–Mo(s)": [2.28, 2.5], "C8–Mo(s)": [2.31], "H9–Mo(s)": [2.1], "C10–Mo(s)": [2.32, 2.61], "Cl22–Mo(s)": [2.56]}, "own_bonds_Å": {"C2–C4": 1.5, "Mo1–C6": 2.4, "C4–C6": 1.48, "Mo1–C8": 2.16, "C6–C8": 1.5, "C2–C10": 1.47, "C8–C10": 1.5, "Mo1–C12": 2.24, "Mo1–C14": 2.27, "C12–C14": 1.44, "Mo1–C16": 2.33, "C14–C16": 1.43, "Mo1–C18": 2.32, "C16–C18": 1.42, "Mo1–C20": 2.28, "C12–C20": 1.44, "C18–C20": 1.43, "Mo1–Cl22": 2.51, "Mo1–Cl23": 2.39}, "bader_charge_e": -1.54, "bader_charges_e": {"Mo1": 1.37, "C2": -0.25, "C4": -0.26, "C6": -0.42, "C8": -0.32, "C10": -0.26, "C12": -0.13, "C14": -0.15, "C16": -0.11, "C18": -0.12, "C20": -0.14, "Cl22": -0.62, "Cl23": -0.62}, "work_function_eV": {"the_layer_alone": 3.5, "with_it": 3.79}, "moment_of_the_cell_μB": 1.14, "wavenumbers_cm-1": "39 46 53 62 82 101 105 132 146 170 183 205 224 244 291 301 307 352 359 400 446 549 574 576 592 624 695 720 747 766 774 790 808 813 819 856 866 888 895 905 919 975 983 992 1017 1029 1042 1047 1101 1154 1185 1196 1240 1256 1264 1333 1350 1401 1406 2518 2857 3006 3045 3073 3125 3133 3142 3148 3158", "to_the_nearest_spectators_Å": ["H5–H(l) 1.97", "H11–H(l) 2.16", "H3–H(l) 2.42"], "structure_Å": "Mo1 0.00 0.00 4.04; C2 3.08 0.99 1.98; H3 3.93 1.34 2.58; C4 1.85 1.84 1.92; H5 1.80 2.73 2.54; C6 0.69 0.92 1.93; H7 -0.33 1.28 2.20; C8 1.17 -0.46 2.28; H9 0.61 -1.36 1.85; C10 2.65 -0.42 2.06; H11 3.28 -1.15 2.59; C12 0.60 0.00 6.19; H13 0.57 0.94 6.74; C14 1.72 -0.49 5.44; H15 2.71 -0.03 5.37; C16 1.32 -1.74 4.86; H17 1.93 -2.37 4.23; C18 -0.02 -1.99 5.23; H19 -0.62 -2.84 4.89; C20 -0.48 -0.93 6.06; H21 -1.47 -0.84 6.51; Cl22 -1.85 -0.79 2.55; Cl23 -1.06 2.11 4.43; Mo(s) 3.82 -0.41 0.06; Mo(s) 2.92 2.02 -0.12; Mo(s) 0.24 2.06 0.00; Mo(s) 1.10 -0.58 -0.03; Mo(s) -1.66 -0.60 0.00; H(l) 3.46 3.80 2.50; H(l) 2.49 -3.13 2.22; H(l) 5.99 2.43 1.95"}, "doubts": ["Some of these results are doubtful; see the notes after them."], "notes_on_the_results": {"doubts": ["In rev-vdW-DF2 1 of 6 starts of MoCp2Cl2* didn't stay as they were. The lowest of those became MoH(cyclo[CCHCHCHCH])CpCl* + Cl*, 1.42 eV below the given state, which may be short-lived.", "In rev-vdW-DF2 1 of 5 starts of MoCp2Cl2* on the clean face didn't stay as they were. The lowest of those became Mo(cyclo[CCHCHCHCH])CpCl* + Cl* + H*, 3.15 eV below the given state, which may be short-lived.", "On PET-MAD 28 of 64 starts of MoCp2Cl2* on the clean face broke up, so it may split as it lands. Its state is only the lowest that stayed whole."]}, "run_times": ["a search for a fragment's layers with the learned potential PET-MAD (188 atoms): 8,677 s on 16 vCPUs (Intel Xeon).", "anneals by molecular dynamics, and relaxations with a learned potential, and not DFT (140 atoms): 128 s on one shared H100.", "relaxations with a learned potential, and not DFT, 2 runs (140 to 163 atoms): 2 to 3 s each on one shared H100.", "rev-vdW-DF2 relaxation of a slab in our DFT code, 10 runs (140 to 163 atoms): 132 to 4,050 s each on 16 vCPUs (AMD EPYC, Intel Xeon).", "rev-vdW-DF2 single point on a slab in our DFT code, with a search for lower electronic states, 2 runs (140 atoms): 137 to 637 s each on 16 vCPUs (Intel Xeon).", "a search for a fragment's poses with the learned potential PET-MAD (123 atoms): 696 s on 16 vCPUs (AMD EPYC).", "a search for a fragment's poses among spectators with the learned potential PET-MAD (163 atoms): 909 s on 16 vCPUs (AMD EPYC).", "a search for spectators' places around a held fragment with the learned potential PET-MAD (163 atoms): 224 s on 16 vCPUs (Intel Xeon).", "a run of our DFT code that needed more memory (140 atoms): 289 s on 16 vCPUs (AMD EPYC).", "rev-vdW-DF2 single point on a slab in our DFT code, with a search for lower electronic states, 3 runs (140 to 163 atoms): 267 to 416 s each on 32 vCPUs (AMD EPYC, Intel Xeon).", "r²SCAN+rVV10 single point on a slab in our DFT code, with a search for lower electronic states (140 atoms): 387 s on 16 vCPUs (AMD EPYC).", "optB88-vdW single point on a slab in our DFT code, with a search for lower electronic states (140 atoms): 258 s on 16 vCPUs (Intel Xeon).", "RPBE single point on a slab in our DFT code, with a search for lower electronic states (140 atoms): 102 s on 16 vCPUs (AMD EPYC).", "rev-vdW-DF2 force constants of an adsorbate by finite differences in our DFT code, 4 runs (163 atoms): 2,243 to 6,534 s each on 16 vCPUs (AMD EPYC, Intel Xeon).", "r²SCAN+rVV10 single point on a slab in our DFT code, with a search for lower electronic states (163 atoms): 502 s on 32 vCPUs (Intel Xeon).", "optB88-vdW single point on a slab in our DFT code, with a search for lower electronic states (163 atoms): 260 s on 32 vCPUs (AMD EPYC).", "RPBE single point on a slab in our DFT code, with a search for lower electronic states (163 atoms): 307 s on 32 vCPUs (Intel Xeon)."]}